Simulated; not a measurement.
{"formula": "GaAl3As4", "space_group": "P-43m", "property": "point defect", "of": {"defect": "Mg on Al's site"}, "method": {"name": "r²SCAN supercell at one k-point, searched from several starting structures in PBEsol, corrected for its size, and set against HSE06's band edges", "program": "VASP 6.6.1, with our DFT code for the band edges and the permittivity, and pydefect 0.10.1 for the correction", "known_error": "Twenty-four acceptors' levels were 0.26 eV from measured ones on average, and mostly too deep; formation energies were 0.5 eV off for Schottky and Frenkel pairs, nearly all in halides, and a like calculation of neutral oxygen vacancies was 0.8 eV off."}, "notes": ["Charges from +1 to −1 were calculated, in a supercell of 48 atoms whose images lie 9.8 Å apart. There, at one mean-value k-point, away from Γ, VASP relaxed six defect structures with PBEsol, and then, with r²SCAN, the best at each charge that the defect held. A relaxation stops, often at its first step in the second functional, once it is predicted to gain under 4 meV more in the first or 8 meV in the second, and that gain is counted. One that runs out of steps may have up to 50 meV left. The size correction (after Kumagai and Oba) uses a static permittivity of 11.0.", "Only the nearest neighbours are listed, so longer bonds may be left out.", "The remaining notes are on the crystal's structure and ground state.", "The gap in r²SCAN is typically 20 to 30% too narrow, by our tests."], "structure": {"cell": {"a": 5.677}, "sites": [["Ga", "1a", 0, 0, 0], ["Al", "3c", 0, 0.5, 0.5], ["As", "4e", 0.2504, 0.2504, 0.2504]], "relaxed_in": "r²SCAN", "starting_structure": "an ordered model of a disordered alloy, made by putting other elements into a structure from the Materials Project or the Crystallography Open Database and relaxing it with the learned potential PET-OMat"}, "values": {"host_band_gap_eV": 1.9, "stable_charges": [0, -1], "transition_levels": [{"charges": "0/-1", "above_valence_band_eV": 0.07, "below_conduction_band_eV": 1.82, "kind": "shallow acceptor"}], "formation_energy_with_fermi_level_at_valence_band_top_eV": {"0": 1.31, "-1": 1.39}, "formation_energy_with_fermi_level_in_mid_gap_eV": 0.44, "growth_for_these_energies": {"favours_the_defect": "most", "chemical_potentials_from_elements_at_0_K_eV": {"Mg": -1.28, "Al": -1.19}, "in_equilibrium_with": ["solid GaAs from the Materials Project", "solid Mg₃As₂ from the Materials Project", "solid MgAs₄ from the Materials Project"]}}, "ground_state": {"method": "r²SCAN", "program": "our DFT code", "energy_above_hull_meV_per_atom": 3, "magnetic_order": "none"}, "notes_on_the_results": {"notes": ["Aligned by the mean electrostatic potential, HSE06's valence-band top lies 0.21 eV below r²SCAN's, and its conduction-band bottom 0.18 eV above r²SCAN's, whose gap is 1.51 eV with the supercell's settings. Unless it is said below, a deep level stays put while those edges move, so its depth changes by that edge's shift.", "The level (0/−1) is shallow: no deeper state of its hole was found by a search that began in PBEsol, and a hydrogen-like model with a calculated band mass of 0.67 free-electron masses binds it by roughly 0.075 eV.", "At a charge of −1, it has 4 As at 2.54 Å, where Al had 4 As at 2.46 Å.", "These energies put the crystal 3 meV per atom above its competing phases of other formulas, which is within the functional's error, so it is taken as level with them, which narrows the chemical potentials' range or fixes them.", "With the Fermi level less than 0.51 eV below the conduction-band bottom its energy is below zero, so it would form until it had pushed the Fermi level back."]}, "run_times": {"this_property": ["Our DFT code, r²SCAN single point (8 atoms, 54 k-points): 6 s on 4 vCPUs (AMD EPYC).", "Our DFT code, HSE06 single point with band energies (8 atoms, 54 k-points, bands at 1 k-point): 14 s on 16 vCPUs (AMD EPYC).", "Our DFT code, r²SCAN single point with band energies (8 atoms, 5×5×5 k-mesh, bands at 4 k-points): 4 s on 4 vCPUs (AMD EPYC).", "Our DFT code, r²SCAN DFPT Γ-point phonons, permittivity and Born charges with their ground state (8 atoms, 5×5×5 k-mesh, 5×5×5 k-mesh for the density and further k-points of its own for the field's response): 24 s on 16 vCPUs (AMD EPYC).", "pydefect, finite-size charge corrections, 8 runs: 2 to 3 s each on 4 vCPUs (AMD EPYC), summing to 18 s.", "Its runs, timed or not, include those on the perfect crystal, and any on an element, but not those behind its hull of competing phases."]}}